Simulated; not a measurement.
{"formula": "Rb2Mg5As4", "space_group": "Cmcm", "property": "point defect", "of": {"defect": "Li on Mg's site", "site": ["Mg", "4c", 0, 0.0061, 0.25]}, "method": {"name": "r²SCAN+rVV10 supercell at one k-point, searched from several starting structures in PBEsol, corrected for its size, and set against HSE06's band edges", "program": "VASP 6.6.1, with our DFT code for the band edges and the permittivity, and pydefect 0.10.1 for the correction", "known_error": "Twenty-four acceptors' levels were 0.26 eV from measured ones on average, and mostly too deep, and localised holes were up to 0.8 eV too deep; formation energies were 0.5 eV off for Schottky and Frenkel pairs, nearly all in halides, and a like calculation of neutral oxygen vacancies was 0.8 eV off."}, "notes": ["Only the nearest neighbours are listed, so longer bonds may be left out.", "The remaining notes are on the crystal's structure and ground state.", "The gap in r²SCAN+rVV10 is typically 20 to 30% too narrow, by our tests."], "caution": "Some of these results are doubtful; see the notes after them.", "values": {"host_band_gap_eV": 2.1, "stable_charges": [0, -1], "further_charges_may_be_stable": true, "transition_levels": [{"charges": "0/-1", "above_valence_band_eV": 0.54, "below_conduction_band_eV": 1.56, "kind": "hole localised at the defect"}], "formation_energy_with_fermi_level_at_valence_band_top_eV": {"0": 0.78, "-1": 1.32}, "formation_energy_with_fermi_level_in_mid_gap_eV": 0.27, "growth_for_these_energies": {"favours_the_defect": "most", "chemical_potentials_from_elements_at_0_K_eV": {"Li": -1.23, "Mg": -1.24}, "in_equilibrium_with": ["solid RbMgAs (structure by analogy)", "solid Rb₃As₇ from the Materials Project", "solid LiMgAs from the Materials Project"]}, "unpaired_electrons": {"0": 1, "-1": 0}}, "structure": {"cell": {"a": 12.218, "b": 7.332, "c": 12.309}, "sites": [["Rb", "8e", 0.2123, 0, 0], ["Mg", "4c", 0, 0.0061, 0.25], ["Mg", "8f", 0, 0.3588, 0.6093], ["Mg", "8g", 0.1441, 0.3741, 0.25], ["As", "8f", 0, 0.2726, 0.0964], ["As", "8g", 0.1567, 0.7452, 0.25]], "relaxed_in": "r²SCAN+rVV10", "starting_structure": "a guess, made by putting other elements into another crystal's structure, and relaxing or resizing it with learned potentials"}, "ground_state": {"method": "r²SCAN+rVV10", "program": "our DFT code", "energy_above_hull_meV_per_atom": 0, "magnetic_order": "none"}, "notes_on_the_results": {"notes": ["Charges from +1 to −1 were calculated, in a supercell of 66 atoms whose images lie 12.2 Å apart. There, at one mean-value k-point, away from Γ, VASP relaxed ten defect structures with PBEsol, and then, with r²SCAN+rVV10, the best at each charge that the defect held. A relaxation stops, often at its first step in the second functional, once it is predicted to gain under 4 meV more in the first or 8 meV in the second, and that gain is counted. One that runs out of steps may have up to 50 meV left. The size correction (after Kumagai and Oba) uses a static permittivity of 11.1 to 12.8 by axis. Of three sites it is on the one that is lowest at a charge of −1, by 0.04 and 0.04 eV in PBEsol. Its other charges were started only there, and on another site its levels may differ.", "Aligned by the mean electrostatic potential, HSE06's valence-band top lies 0.23 eV below r²SCAN+rVV10's, and its conduction-band bottom 0.08 eV below r²SCAN+rVV10's, whose gap is 1.95 eV with the supercell's settings. Unless it is said below, a deep level stays put while those edges move, so its depth changes by that edge's shift.", "At the level (0/−1) the hole is localised on and around one As (one with 1 Li, 4 Mg and 4 Rb neighbours). Its energy is taken from the orbital that it empties, in the distorted cell with that orbital filled, since r²SCAN would spread it out, and moves with the valence-band top from r²SCAN to HSE06. In our tests holes that spread this far over their neighbours came out 0.2 to 0.3 eV too deep in a cell of the usual size. It isn't known whether the defect can turn positive, since no starting structure put a second hole into the first one's distortion.", "At a charge of −1, it has 4 As at 2.71 to 2.77 Å and 4 Mg at 3.08 to 3.16 Å, where Mg had 4 As at 2.71 Å and 4 Mg at 3.19 to 3.22 Å. At a charge of 0 the defect has the localised hole. 39% of its orbital is on one As, with 29% in all on two more As nearby. The first As's 4 bonds to Mg, of 2.59 to 2.67 Å, lengthen by between 0.03 and 0.07 Å, its bond to Li, of 2.71 Å, lengthens by 0.23 Å, and its 4 bonds to Rb, of 3.64 to 3.85 Å, change by between −0.01 and +0.08 Å.", "The following capture's numbers are only for information, and aren't settled, since the carrier is loosely trapped, and in GaN such a one's emission came out 0.8 eV too low. At a charge of 0 the defect can capture an electron from the conduction-band bottom, which frees 1.56 eV. The atoms then move, by 2.4 amu^½ Å in mass-weighted distance, and give 0.30 eV to phonons, so the emission peaks at 1.26 eV. Of that relaxation, 0.10 eV is the correction for the cell's size, mostly for the ions' polarisation beyond it. The motion and its forces are only those within the cell. By the forces that set off that motion, the phonons' mean energy is 32 meV, and so the Huang–Rhys factor is 9.5. That makes the band 0.23 eV wide at half its height in the cold, and 0.31 eV at 300 K. The two states' parabolas cross 1.3 eV up, which is the classical barrier to capture without light. Any error in HSE06's gap passes into these energies.", "With the Fermi level less than 0.78 eV below the conduction-band bottom its energy is below zero, so it would form until it had pushed the Fermi level back."]}, "run_times": {"this_property": ["Our DFT code, r²SCAN single point (22 atoms, 16 k-points): 16 s on 4 vCPUs (Intel Xeon).", "Our DFT code, r²SCAN single point (22 atoms, 81 k-points): 9 s on 16 vCPUs (AMD EPYC).", "Our DFT code, r²SCAN single point with band energies, 2 runs (22 atoms, 16 k-points): 6 s (bands at 17 k-points) and 18 s (bands at 43 k-points) on 16 vCPUs.", "Our DFT code, r²SCAN single point with band energies, 2 runs (22 atoms): 28 s (16 k-points, bands at 8 k-points) and 37 s (32 k-points, bands at 4 k-points) on 4 vCPUs (Intel Xeon).", "Our DFT code, HSE06 single point with band energies (22 atoms, 24 k-points, bands at 1 k-point): 1.9 min on 32 vCPUs (Intel Xeon).", "Our DFT code, r²SCAN DFPT Γ-point phonons, permittivity and Born charges with their ground state (22 atoms, 32 k-points, further k-points of its own for the field's response): 2.5 min on 16 vCPUs (AMD EPYC).", "pydefect, finite-size charge corrections, 13 runs: 2 to 3 s each on 4 vCPUs (AMD EPYC), summing to 34 s.", "Its runs, timed or not, include those on the perfect crystal, and any on an element, but not those behind its hull of competing phases."]}}